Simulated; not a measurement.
{"formula": "AgZn2GaO4", "space_group": "I-42m", "property": "point defect", "of": {"defect": "N on O's site"}, "method": {"name": "HSE06 supercell at one k-point, with the atoms held where r²SCAN left them after a search in PBEsol, and corrected for its size", "program": "VASP 6.6.1, with our DFT code for the band gap and the permittivities, and pydefect 0.10.1 for the correction"}, "notes": ["Charges from +1 to −1 were calculated, in a supercell of 64 atoms whose images lie 9.7 Å apart. There, at one mean-value k-point, away from Γ, VASP relaxed nine defect structures with PBEsol, and then, with r²SCAN, the best at each charge that the defect held. A relaxation stops, often at its first step in the second functional, once it is predicted to gain under 4 meV more in the first or 8 meV in the second, and that gain is counted. One that runs out of steps may have up to 50 meV left. The size correction (after Kumagai and Oba) uses a static permittivity of 9.4 to 10.9 by axis.", "Only the nearest neighbours are listed, so longer bonds may be left out.", "The remaining notes are on the crystal's structure and ground state.", "r²SCAN puts Cu's and Ag's filled d levels too high, so such a compound's gap is typically 0.8 to 1.5 eV too narrow, and can close."], "caution": "Some of these results are doubtful; see the notes after them.", "values": {"host_band_gap_eV": 1.65, "stable_charges": [0, -1], "transition_levels": [{"charges": "0/-1", "above_valence_band_eV": 1.61, "below_conduction_band_eV": 0.04}]}, "structure": {"cell": {"a": 4.84, "c": 8.588}, "sites": [["Ag", "2a", 0, 0, 0], ["Zn", "4d", 0, 0.5, 0.25], ["Ga", "2b", 0, 0, 0.5], ["O", "8i", 0.2091, 0.2091, 0.3637]], "relaxed_in": "r²SCAN", "starting_structure": "a calculated one from the Alexandria database"}, "ground_state": {"method": "r²SCAN", "program": "our DFT code", "energy_above_hull_meV_per_atom": 79, "magnetic_order": "none"}, "notes_on_the_results": {"notes": ["VASP then ran HSE06 on four of the defect's structures and on the perfect cell, with the atoms held. Those are the states that were stable in r²SCAN or might become so, and the hybrid hasn't tested any other charge. The valence-band top is the perfect cell's highest level, moved by r²SCAN's step from its k-point to the true top, and the gap of 1.6 eV is HSE06's by our DFT code.", "As the Fermi level rises through the gap, the defect's charge goes from 0 to −1. (0/−1) lies 1.61 eV above the valence-band top and 0.04 eV below the conduction-band bottom. No positive state was found to be stable in the gap (though the crossing (+1/0) lies only 0.08 eV inside the valence band).", "Counting from the valence-band top, the study from r²SCAN's energies, in the same gap, has (+1/0) at 0.59 eV.", "At a charge of −1, it has 1 Ga at 1.84 Å, 2 Zn at 1.92 Å and 1 Ag at 2.12 Å, where O had 1 Ga at 1.85 Å, 2 Zn at 1.99 Å and 1 Ag at 2.31 Å. At a charge of 0, with one unpaired electron and 76% of the atoms' spin on one N and one Ag, it has 1 Ga at 1.87 Å, 2 Zn at 1.96 Å and 1 Ag at 2.12 Å, where O had 1 Ga at 1.85 Å, 2 Zn at 1.99 Å and 1 Ag at 2.31 Å.", "The level (0/−1) lies so near the conduction-band bottom that the charge −1 may not be stable."], "on_the_method": {"known_error": "Only two deep acceptors' levels were checked, which were 0.06 and 0.13 eV deeper than measured."}}, "run_times": {"this_property": ["Our DFT code, r²SCAN single point (8 atoms, 5×5×5 k-mesh): 4 s on 4 vCPUs (AMD EPYC 9R45).", "Our DFT code, HSE06 single point (8 atoms, 6×6×6 k-mesh): 22 s on 16 vCPUs (AMD EPYC).", "Our DFT code, r²SCAN single point with band energies (8 atoms, 6×6×6 k-mesh, bands at 4 k-points): 7 s on 4 vCPUs (AMD EPYC).", "Our DFT code, r²SCAN DFPT Γ-point phonons, permittivity and Born charges with their ground state (8 atoms, 432 k-points, 12×12×12 k-mesh for the density and further k-points of its own for the field's response): 2.1 min on 16 vCPUs (AMD EPYC).", "pydefect, finite-size charge corrections, 15 runs: 2 to 4 s each on 4 vCPUs, summing to 38 s.", "Its runs, timed or not, include those on the perfect crystal, and the semilocal search for the defect's structures."]}}